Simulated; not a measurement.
{"formula": "CaFeSi2O6", "space_group": "C2/c", "property": "a calculation that gave no result", "of": "relaxed structure and ground state", "method": {"name": "r²SCAN", "program": "VASP 6.6.1", "in_general": "The crystal is relaxed with density functional theory in VASP, a plane-wave PAW code, using r²SCAN, a meta-GGA functional, with spin. DFT starts from a learned potential's guess (PET-MAD or PET-OMat) where that lies near the starting structure, and from the starting structure too where the guess goes far. A few collinear magnetic orders are tried wherever a moment survives, and the relaxation keeps the starting symmetry unless such an order lowers it. All this is at 0 K, for perfectly ordered crystals, without zero-point energy, spin–orbit coupling, a Hubbard U or long-range dispersion forces. VASP gives the energies, forces and stresses, and our own optimiser moves the atoms and the cell, with the stress corrected for the finite cutoff."}, "notes": ["Its times may leave out other runs that it had begun."], "structure": {"relaxed_in": null, "starting_structure": "a measured one from the Crystallography Open Database", "before_relaxation": {"space_group": "C2/c", "cell": {"a": 9.845, "b": 9.029, "c": 5.245, "beta": 104.78}, "sites": [["Ca", "4e", 0, 0.1997, 0.25], ["Fe", "4e", 0, 0.5925, 0.25], ["Si", "8f", 0.2122, 0.0924, 0.7675], ["O", "8f", 0.1196, 0.4099, 0.1523], ["O", "8f", 0.1372, 0.2464, 0.6768], ["O", "8f", 0.1499, 0.0197, 0.0074]]}}, "notes_on_the_results": {"notes": ["The electrons settled in another state when the bands were calculated."]}, "run_times": {"this_calculation": ["VASP, r²SCAN single point, 7 runs (20 atoms, light settings): from 3.7 min (40 k-points) to 9.3 min (48 k-points, spin-polarised) on 4 vCPUs, summing to 51 min.", "VASP, r²SCAN single point, 13 runs (spin-polarised): from 6.2 min (20 atoms, 90 k-points) to 1.9 h (40 atoms, 48 k-points) on 16 vCPUs, summing to 7.0 h.", "The learned potential PET-OMat, finite-difference Hessian to precondition DFT's relaxation, 6 runs: from 11 s (20 atoms) to 16 s (40 atoms) on 4 vCPUs (AMD EPYC), summing to 80 s.", "VASP, r²SCAN relaxation, 7 runs (spin-polarised): from 6.3 min (20 atoms, 24 k-points, 2 steps) to 5.0 h (40 atoms, 12 k-points, 15 steps) on 16 vCPUs, summing to 7.6 h.", "VASP, r²SCAN single point with band energies, 3 runs (20 atoms, 90 k-points, bands at 199 k-points, spin-polarised): 27 to 44 min each on 16 vCPUs (Intel Xeon), summing to 99 min.", "Together these used 263 vCPU-hours."]}}